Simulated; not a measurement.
{"fragment": "Rh(acac)(CO)2", "formula": "RhC7H7O4", "covered_by": "O*, 16 in the cell, or 10.2 a nm²", "abbreviations": {"acac": "acetylacetonate, C5H7O2"}, "face": "Rh(111)", "about": "Part of a network of reactions for the thermal atomic layer deposition of Rh on itself. The slab was cut from the crystal at rev-vdW-DF2's lattice (a = 3.811 Å), and is 6.6 Å thick, with its lowest 50% of atoms held. In rev-vdW-DF2's tests of this slab with Cl, CO and an adatom, a finer k-mesh than the energies' moved an energy of adsorption by up to 0.01 eV (0.6%), a wider cell (where the site was the same) by 0.04 eV (2.1%), and more held layers by 0.06 eV (3.0%), where the percentages are of those energies' mean size. The clean slab has no moment in rev-vdW-DF2, but r²SCAN+rVV10 has a magnetic state that is 3 meV an atom lower, which isn't used.", "method": "Plane-wave PAW DFT in our DFT code. rev-vdW-DF2 made the structures and vibrations, from starts that learned potentials proposed, and r²SCAN+rVV10, optB88-vdW and RPBE are single points on those structures. optB88-vdW is close kin to rev-vdW-DF2, so their agreement shows little. RPBE has no dispersion, so it binds large fragments too weakly, to the slab and to each other. A star marks what is adsorbed. Energies are electronic, with no zero-point energy unless they say so. PET-MAD ran with D3 dispersion. The slab is Rh100, with its lowest 50 atoms held, in a cell of 1.57 nm² by 25 Å, with a dipole correction. Its k-mesh is 2×2 shifted for structures and 3×3 for energies, which are extrapolated from a Gaussian smearing of 0.2 eV. Each energy had a search for lower electronic states. rev-vdW-DF2's also tested for a magnet, and the other methods have spin only where it found one. In a bond or a structure the slab's atoms are marked (s) and the layer's (l), and z is from the slab's highest atom under the layer alone. Atoms count as bonded within 1.22 times the sum of their covalent radii plus 0.1 Å, and hollows of different stacking aren't told apart. Wavenumbers are with the slab held still, so by the reduced mass the stretch of a bond to one of its atoms is too low, by up to about half where that atom is much the lighter. The layer is held still too, so the stretch of a heavy atom's bond to one of its light atoms can be several times too low. The layer's copies are spectators, and whatever the equation names is added to them. Every structure has that same count, which stay whole on the slab but are arranged anew, and its energy is taken against the layer alone, as its own search arranged it, which needn't be the lowest way. What is added can squeeze the spectators into the rest of a small cell, which can cost more than on a wide face at this coverage. Only a metal atom that is added, bare or in a complex, may bond to spectators, and not if one of its ligands is their like. Any other bond to one counts as another species, and so as another step. Whether such a layer would form, or last at a process's temperature, isn't tested here.", "the_layer_alone_in_rev-vdW-DF2": {"copies_by_their_bonds": {"O to 3 Rh": 16}}, "known_errors": ["Against 9 binding energies of H, O and small molecules on Ru, Rh and Ir, derived from measurements, the mean absolute error was 0.33 eV (29% of the mean size) in rev-vdW-DF2, 0.49 (43%) in r²SCAN+rVV10, 0.33 (29%) in optB88-vdW and 0.29 (25%) in RPBE. In rev-vdW-DF2, all of them were too strong. RPBE's error is mostly that of NH₃ and two alkanes, which it binds too weakly or not at all. In rev-vdW-DF2, 7 differences between them of over 0.2 eV (0.61 on average) were 25% off, and 100% had the right sign. So rev-vdW-DF2 missed our pass mark (0.2 eV and 25%, with differences under 50% off and 85% right in sign). Trends between faces are barely tested. No measured case had a halogen, a precursor or a large ligand, or was on Mo or a compound.", "In all 26 whole reactions that were checked against tabulated enthalpies (of metal halides, carbonyls and RuO₄), all four methods put the way from the gaseous precursor to the film too far uphill, by a mean 1.6 to 1.9 eV a molecule (47% to 57% of the mean size). Their spread doesn't show this error, and how it's shared among the steps is unknown.", "That check is of clean faces. Among spectators only two values were checked, water's binding among O on Ru and CO's barrier to burning among O on Rh (with 0.44 of a layer, against the measured 0.5), and the mean absolute error was 0.18 eV (20% of the mean size) in rev-vdW-DF2, 0.33 (37%) in r²SCAN+rVV10, 0.18 (21%) in optB88-vdW and 0.27 (30%) in RPBE. These are too few for a pass.", "A lower arrangement may exist. A fragment that is no step's reactant has seldom had such a start.", "Of 161 random states and tops on covered faces, a search twice as long from another seed found one lower by over 0.1 eV for 29 (18%), by 1.12 eV at most, and only a higher one for 25. It found one for 1 of the 2 that had none.", "In 14 random cases with no spin in the narrower cells, VASP's r²SCAN+rVV10 gave the saddles' heights over their two ends within 0.008 eV of this program's on average (1.0% of their mean size), and 0.04 eV at worst."], "search": "The learned potential PET-MAD relaxed 56 starts, and then 32 changes to the lowest. The starts brought the free molecule down onto the layer or into a hole in it, or took its poses from the clean face, so a lower form may lie behind a barrier. Some were set aside, as two spectators came within bonding distance (1 start). Another learned potential relaxed the lowest again. DFT relaxed 4 of the proposed structures.", "reaction": "Rh(acac)(CO)2(g) → Rh(acac)(CO)2*", "its_energy_eV": {"covered": {"rev-vdW-DF2": -1.09, "r²SCAN+rVV10": -1.39, "optB88-vdW": -1.4, "RPBE": 0.57, "range": "1.97 eV, 177% of their mean size (0.31 eV without RPBE)", "signs": "differ, but only by RPBE's"}, "clean": {"rev-vdW-DF2": -3.27, "r²SCAN+rVV10": -3.95, "optB88-vdW": -3.27, "RPBE": -0.67}}, "rise_from_the_clean_face_eV": {"rev-vdW-DF2": 2.18, "r²SCAN+rVV10": 2.56, "optB88-vdW": 1.87, "RPBE": 1.25, "range": "1.31 eV, 67% of their mean size (0.69 eV without RPBE)", "signs": "agree"}, "in_rev-vdW-DF2": {"bonded": "it lies clear of the slab", "bonded_on_the_clean_face": "Rh to 3 Rh; C to 1 Rh (×4); O to 1 Rh", "bonds_to_the_slab_Å": "none, and the nearest contact is 3.46 Å", "own_bonds_Å": {"C2–C6": 1.5, "Rh1–O7": 2.03, "C6–O7": 1.28, "C6–C8": 1.4, "C8–C10": 1.4, "C10–C11": 1.5, "Rh1–O15": 2.03, "C10–O15": 1.29, "Rh1–C16": 1.86, "C16–O17": 1.15, "Rh1–C18": 1.86, "C18–O19": 1.15}, "bader_charge_e": 0.31, "bader_charges_e": {"Rh1": 0.82, "C2": 0.02, "C6": 0.75, "O7": -1.07, "C8": -0.03, "C10": 0.75, "C11": 0.03, "O15": -1.08, "C16": 1.03, "O17": -1.09, "C18": 1.03, "O19": -1.09}, "work_function_eV": {"the_layer_alone": 6.56, "with_it": 5.8}, "wavenumbers_cm-1": "22 25 33 44 73 75 86 88 96 100 111 142 162 170 194 242 252 280 393 442 445 467 474 499 506 535 603 617 644 679 779 925 933 1000 1007 1012 1015 1183 1257 1346 1348 1372 1404 1417 1424 1432 1505 1513 2010 2051 2945 2949 3013 3015 3053 3056 3104", "to_the_nearest_spectators_Å": ["H5–O(l) 2.61", "C10–O(l) 2.86", "C18–O(l) 2.87"], "structure_Å": "Rh1 0.00 0.00 3.29; C2 3.73 2.04 4.13; H3 3.75 2.22 5.22; H4 4.75 1.81 3.80; H5 3.37 2.95 3.64; C6 2.78 0.90 3.85; O7 1.56 1.24 3.68; C8 3.27 -0.42 3.84; H9 4.34 -0.55 3.98; C10 2.50 -1.58 3.68; C11 3.13 -2.93 3.84; H12 2.97 -3.27 4.88; H13 4.21 -2.90 3.65; H14 2.65 -3.65 3.17; O15 1.23 -1.60 3.44; C16 -1.16 1.46 3.31; O17 -1.86 2.36 3.40; C18 -1.46 -1.15 3.24; O19 -2.36 -1.87 3.32; O(l) 3.60 2.72 1.05; O(l) 3.52 -1.95 1.04; O(l) -0.38 -2.66 1.06"}, "notes": ["Rh(acac)(CO)2* is bound differently on the clean face (Rh to 3 Rh; C to 1 Rh (×4); O to 1 Rh), so the two faces' values are of unlike states."], "run_times": ["a search for a fragment's layers with the learned potential PET-MAD (133 atoms): 1,316 s on 16 vCPUs (AMD EPYC).", "anneals by molecular dynamics, and relaxations with a learned potential, and not DFT (116 atoms): 147 s on one shared H100.", "relaxations with a learned potential, and not DFT, 2 runs (116 to 135 atoms): 1 to 2 s each on one shared H100.", "rev-vdW-DF2 relaxation of a slab in our DFT code, 8 runs (116 to 135 atoms): 80 to 1,020 s each on 16 vCPUs (AMD EPYC).", "rev-vdW-DF2 single point on a slab in our DFT code, with a search for lower electronic states, 4 runs (116 to 135 atoms): 46 to 997 s each on 16 vCPUs (AMD EPYC).", "a search for a fragment's poses with the learned potential PET-MAD (119 atoms): 940 s on 16 vCPUs (AMD EPYC).", "a search for a fragment's poses among spectators with the learned potential PET-MAD, 2 runs (135 atoms): 719 to 1,544 s each on 16 vCPUs (AMD EPYC).", "r²SCAN+rVV10 single point on a slab in our DFT code, with a search for lower electronic states, 2 runs (116 to 135 atoms): 272 to 361 s each on 16 vCPUs (AMD EPYC).", "optB88-vdW single point on a slab in our DFT code, with a search for lower electronic states, 2 runs (116 to 135 atoms): 91 to 113 s each on 16 vCPUs (AMD EPYC).", "RPBE single point on a slab in our DFT code, with a search for lower electronic states, 2 runs (116 to 135 atoms): 90 to 115 s each on 16 vCPUs (AMD EPYC, Intel Xeon).", "rev-vdW-DF2 force constants of an adsorbate by finite differences in our DFT code, 4 runs (135 atoms): 847 to 1,417 s each on 16 vCPUs (AMD EPYC)."]}